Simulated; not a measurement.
{"formula": "Li2In5", "space_group": "P4/mbm", "property": "relaxed structure and formation energy", "method": {"name": "r²SCAN", "program": "dft", "known_error": "On alloys and other crystals with few anions or none in our tests, it missed measured formation enthalpies by 0.05 eV per atom and volumes by 1.5% on average. Its competing phases and elements may have used any of our builds. Put on one zero, their energies agreed within 0.13 meV per atom in nine of ten, but about one magnetic run in fifty ended in another state."}, "notes": ["A learned potential took the relaxation's first steps, and DFT finished it. No distortion of lower symmetry was looked for, except any that an order of spins or orbitals brings, so the crystal may be unstable against one.", "The hull is built from a list of measured and predicted phases of these elements, in the same method. Most of those were relaxed by a learned potential and then loosely by DFT, which in a few left the potential's cell as it was.", "The states at the Fermi level are averaged over about 0.1 eV.", "A label such as In1 counts that element's sites, in the structure's order.", "The formation energy is relative to bcc Li and tetragonal In.", "Our list of phases has no other structure of this formula, so none was compared."], "structure": {"cell": {"a": 10.101, "c": 3.134}, "sites": [["Li", "4g", 0.1808, 0.6808, 0], ["In", "2c", 0, 0.5, 0.5], ["In", "8j", 0.0601, 0.2037, 0.5]], "relaxed_in": "r²SCAN", "before_relaxation": {"source": "a calculated one from the Alexandria database", "space_group": "P4/mbm", "cell": {"a": 10.078, "c": 3.23}, "sites": [["Li", "4g", 0.1801, 0.6801, 0], ["In", "2c", 0, 0.5, 0.5], ["In", "8j", 0.062, 0.2035, 0.5]]}}, "values": {"formation_energy_eV_per_atom": -0.209, "energy_above_hull_meV_per_atom": 24, "cohesive_energy_eV_per_atom": 2.37, "band_gap_eV": 0.0, "states_at_fermi_level_per_eV_per_atom": 0.36, "unenhanced_sommerfeld_coefficient_mJ_per_K2_per_mol_of_atoms": 0.86, "density_g_per_cm3": 6.11, "volume_Å3_per_atom": 22.84, "magnetic_order": "none", "dimensions_of_bonding": 3, "is_polar": false, "nearest_neighbours_Å": {"Li–In": 3.02, "In–In": 3.03}, "neighbours": {"Li": "10 In (2 at 3.02, 4 at 3.06 and 4 at 3.12 Å) and 2 Li at 3.13 Å", "In1": "4 Li at 3.02 Å and 6 In (4 at 3.05 and 2 at 3.13 Å)", "In2": "6 In at 3.03 to 3.37 Å and 4 Li (2 at 3.06 and 2 at 3.12 Å)"}, "lowest_mixture_of_other_formulas": [{"formula": "Li5In6", "space_group": "P-1", "share_of_atoms": 0.553, "formation_energy_eV_per_atom": -0.364, "structure_is_from": "our own calculations"}, {"formula": "LiIn12", "space_group": "Im-3", "share_of_atoms": 0.447, "formation_energy_eV_per_atom": -0.072, "structure_is_from": "Alexandria"}], "energy_above_that_mixture_meV_per_atom": 24}, "notes_on_the_results": {"notes": ["The relaxed crystal is itself among the listed phases, one from Alexandria.", "No moments survive from a start with parallel spins."]}, "run_times": {"relaxation_and_ground_state": ["The learned potential PET-MAD, first guess at the structure, which DFT may not use (14 atoms): 12 s on 4 vCPUs (Intel Xeon).", "r²SCAN single point, 4 runs (14 atoms): from 7 s (108 k-points, light settings) to 12 s (288 k-points) on 4 vCPUs, summing to 42 s.", "r²SCAN relaxation (14 atoms, 126 k-points, 5 steps): 23 s on 4 vCPUs (Intel Xeon Platinum 8124M).", "r²SCAN single point with band energies (14 atoms, 144 k-points, bands at 102 k-points): 35 s on 4 vCPUs (Intel Xeon 6975P-C).", "Together these used 7.5 vCPU-minutes."]}}